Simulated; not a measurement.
{"formula": "Li2PtH6", "space_group": "Fm-3m", "property": "phonon spectrum", "method": {"name": "harmonic phonons by finite displacements in r²SCAN", "program": "The DFT code for the forces and phonopy 4.13 for the interpolation, with our own scripts for the force constants and sums", "known_error": "In our tests of r²SCAN on insulators without moments, the highest optical frequency at Γ, without any longitudinal shift, was typically 1.3% from the measured one (91 crystals) and the entropy at 298 K 1.2% (62), with nine in ten within about 6 and 4%, but one soft polar mode was 30% too low."}, "notes": ["The force constants are from frozen waves at 11 distinct wavevectors, on a superlattice that is at least 23 Å across.", "The LO–TO splitting is from Born charges and ε∞ found by perturbation theory with r²SCAN.", "The sums over the modes are given whether or not the crystal survives to each temperature, and leave out anharmonicity and thermal expansion.", "An instability between the calculated wavevectors could be missed, as could a weak one to a uniform strain.", "The Debye temperature is that of a Debye spectrum with the same mean frequency, and can lie far from the usual one, which rests on the sound waves.", "The dispersion's lines are in the reciprocal axes of the conventional cell, and run from Γ up to the wave that doubles the primitive cell. A point with * is interpolated, which is least sure for the lowest branches, and can make a real mode imaginary. At ζ = 0 the longitudinal modes have their shift for that direction.", "The values leave out spin–orbit coupling.", "The remaining notes are on the crystal's structure and ground state.", "The gap in r²SCAN is typically 20 to 30% too narrow, by our tests."], "caution": "Some of these results are doubtful; see the notes after them.", "structure": {"cell": {"a": 6.692}, "sites": [["Li", "8c", 0.25, 0.25, 0.25], ["Pt", "4a", 0, 0, 0], ["H", "24e", 0.2436, 0, 0]], "relaxed_in": "r²SCAN", "starting_structure": "a calculated one from the Materials Project"}, "values": {"has_imaginary_modes": null, "highest_frequency_cm-1": 2213, "optical_frequencies_at_gamma_cm-1": [40, 40, 40, 168, 168, 168, 217, 217, 217, 832, 832, 832, 840, 840, 840, 899, 899, 899, 1888, 1888, 1888, 2195, 2195, 2213], "frequencies_at_zone_boundary_cm-1": {"L": [56, 56, 101, 180, 198, 198, 205, 205, 212, 217, 217, 307, 824, 824, 824, 824, 845, 845, 892, 892, 919, 1846, 1846, 1973, 2201, 2201, 2205], "X": [74, 74, 94, 103, 166, 168, 168, 231, 231, 281, 281, 370, 808, 808, 842, 842, 842, 843, 897, 897, 903, 1890, 1890, 1898, 2194, 2198, 2213]}, "dispersion_cm-1": {"(ζ, 0, 0)": {"ζ = 0": [0, 0, 0, 40, 40, 40, 168, 168, 217, 217, 217, 288, 832, 832, 832, 840, 840, 840, 899, 899, 909, 1888, 1888, 1950, 2195, 2195, 2213], "ζ = 1/2": [53, 53, 72, 77, 167, 167, 193, 197, 197, 226, 226, 327, 820, 820, 837, 840, 841, 841, 899, 899, 907, 1890, 1890, 1926, 2194, 2202, 2209], "ζ = 1": [74, 74, 94, 103, 166, 168, 168, 231, 231, 281, 281, 370, 808, 808, 842, 842, 842, 843, 897, 897, 903, 1890, 1890, 1898, 2194, 2198, 2213]}, "(ζ, ζ, 0)": {"ζ = 0": [0, 0, 0, 40, 40, 40, 168, 168, 217, 217, 217, 288, 832, 832, 832, 840, 840, 840, 899, 899, 909, 1888, 1888, 1950, 2195, 2195, 2213], "ζ = 1/2": [58, 74, 89, 167, 190, 195, 196, 202, 213, 217, 234, 311, 819, 823, 824, 831, 845, 847, 890, 900, 912, 1846, 1893, 1945, 2201, 2201, 2205], "ζ = 1": [74, 74, 94, 103, 166, 168, 168, 231, 231, 281, 281, 370, 808, 808, 842, 842, 842, 843, 897, 897, 903, 1890, 1890, 1898, 2194, 2198, 2213]}, "(ζ, ζ, ζ)": {"ζ = 0": [0, 0, 0, 40, 40, 40, 168, 168, 217, 217, 217, 288, 832, 832, 832, 840, 840, 840, 899, 899, 909, 1888, 1888, 1950, 2195, 2195, 2213], "ζ = 1/4*": [42, 42, 72, 131, 150, 150, 182, 182, 214, 214, 214, 296, 828, 828, 828, 832, 844, 844, 895, 895, 914, 1869, 1869, 1962, 2198, 2198, 2209], "ζ = 1/2": [56, 56, 101, 180, 198, 198, 205, 205, 212, 217, 217, 307, 824, 824, 824, 824, 845, 845, 892, 892, 919, 1846, 1846, 1973, 2201, 2201, 2205]}}, "density_of_states": {"bin_width_cm-1": 200, "percent_of_modes": [27, 18, 0, 0, 33, 0, 0, 0, 0, 11, 4, 7]}, "mean_frequency_cm-1": 819, "mean_frequency_by_element_cm-1": {"Li": 220, "Pt": 104, "H": 1138}, "debye_temperature_of_the_mean_frequency_K": 1571, "widest_gap_cm-1": 926, "branch_groups": [{"branches": 11, "range_cm-1": [0, 281], "kinetic_energy_percent": {"Li": 45, "H": 28, "Pt": 27}}, {"branches": 1, "range_cm-1": [288, 370], "kinetic_energy_percent": {"Li": 99}}, {"branches": 6, "range_cm-1": [808, 848], "kinetic_energy_percent": {"H": 100}}, {"branches": 3, "range_cm-1": [890, 919], "kinetic_energy_percent": {"H": 98}}, {"branches": 3, "range_cm-1": [1845, 1973], "kinetic_energy_percent": {"H": 99}}, {"branches": 3, "range_cm-1": [2194, 2213], "kinetic_energy_percent": {"H": 100}}], "zero_point_energy_meV_per_atom": 152.3, "vibrational_free_energy_meV_per_atom": {"50 K": 152, "100 K": 150, "200 K": 142, "298 K": 129, "600 K": 63, "1000 K": -66}, "vibrational_entropy_J_per_K_mol_atoms": {"50 K": 1.6, "100 K": 4.8, "200 K": 10.7, "298 K": 15.3, "600 K": 25.9, "1000 K": 35.9}, "isochoric_heat_capacity_J_per_K_mol_atoms": {"50 K": 2.9, "100 K": 6.7, "200 K": 10.2, "298 K": 12.7, "600 K": 17.8, "1000 K": 21.2}, "isochoric_specific_heat_at_298_K_J_per_g_K": 0.533, "mean_on_site_force_constant_N_per_m": {"Li": 22, "Pt": 592, "H": 105}, "rms_displacement_along_one_axis_at_298_K_Å": null, "rms_displacement_along_one_axis_at_0_K_Å": null}, "ground_state": {"method": "r²SCAN", "program": "dft", "energy_above_hull_meV_per_atom": 0, "magnetic_order": "none"}, "notes_on_the_results": {"notes": ["The mode of 40 cm⁻¹ at Γ is within the calculation's noise of zero, and so might be imaginary.", "The optical frequencies at Γ are without the shift of the longitudinal modes, which takes none above the highest.", "The zone's boundary is listed only where a wave doubles the cell. The softest mode there has 96% of its kinetic energy on Pt, and moves the atoms mostly across the wavevector.", "A mode at Γ or on the zone's boundary is too soft, beside the calculation's noise, to be sure of its frequency or that it's real, so the displacements are unsettled and may be far off, and the sums at 50 to 200 K are less sure than the rest."]}, "run_times": {"this_property": ["r²SCAN single point, 5 runs (9 atoms, 256 k-points): 5 to 10 s each on 4 vCPUs (AMD EPYC), summing to 40 s.", "r²SCAN single point, 51 runs: from 6 s (18 atoms, 128 k-points) to 26 s (72 atoms, 32 k-points) on 16 vCPUs, summing to 14 min.", "r²SCAN DFPT permittivity and Born charges with their ground state (9 atoms, 5×5×5 k-mesh, further k-points of its own for the field's response): 6 s on 4 vCPUs (AMD EPYC).", "phonopy, phonon spectrum and thermal properties from given force constants (9 atoms): 6 s on 4 vCPUs (AMD EPYC).", "phonopy, phonon density of states from given force constants (9 atoms): 12 s on 4 vCPUs (AMD EPYC).", "phonopy, phonon dispersion from given force constants (9 atoms): 5 s on 4 vCPUs (AMD EPYC).", "Together these used 3.7 vCPU-hours."]}}